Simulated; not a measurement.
{"material": "amorphous SiO₂/largely crystalline HfO₂ with an oxide layer of 75% Mg and 25% Ge", "family": "dipole layers between amorphous silica and largely crystalline hafnia", "design": {"dopant": "Ge", "codopant": "Mg", "share": 75}, "added_cations_1e14_per_cm2": {"Ge": 1.81, "Mg": 5.44}, "method": "Learned potentials made this structure. NEP89 quenched the two films, and PET-MAD relaxed them, and then, with every mass set to 25 u, melted the middle of the stack at 5000 K, held it at 3200 K for 4.5 ps, cooled it to 1400 K in 9 ps and then to 100 K, and relaxed it. r²SCAN at 500 eV (PAW, Γ point, dipole correction) then relaxed it for up to 12 steps, towards 0.12 eV/Å. Atoms tagged 0 stayed where the potentials put them, and those tagged 2 moved as one body. The undoped stacks' and crystalline oxides' values were calculated beforehand in the DFT code, with the same PAW files. A threshold shift is the vacuum step of a blank, which is the same stack with a layer of HfO₂, less this stack's.", "check_against_measurements": "This method missed its check: for six elements, differences between mean shifts were 0.32 V off, where 0.25 was allowed and predicting no change gives 0.44. That supports a large change's direction, and not its size. The other quantities are unchecked. No measured shift was compared for Ge.", "limits": "There is no silicon channel, gate metal or fixed charge, and the layer was put at the interface by hand. The potentials have no explicit long-range electrostatics. PET-MAD's energies favour large dipoles more than r²SCAN's do, so it probably exaggerates differences between layers. The slab's free faces can set its gap. The melt's height is fixed by an assumed volume for each oxide, which the added thickness mostly repeats.", "note": "This is one small glass. Its step scatters from glass to glass by 0.6 to 1.2 V, depending on the layer, so only the mean of many is a prediction. A state's shares are as the DFT code divides it among the atoms, and another division would give other shares.", "zero_of_the_shifts": "The blank only adds HfO₂ to HfO₂, which should shift nothing, yet its vacuum step lies 0.26 ± 0.05 V from that of the stack with no layer, for an unknown cause. So the zero of these shifts is unsure by about that much, and those from the blank were mostly more negative than the measured ones.", "threshold_shift_of_all_cells_V": {"mean": -0.305, "standard_error": 0.086, "cells": 127, "mean_from_the_stack_with_no_layer": -0.042}, "r2SCAN": {"vacuum_step_hafnia_less_silica_eV": 0.065, "slab_gap_eV": 3.822, "highest_filled_state_shares": {"Si": 0.0, "O": 0.93, "Hf": 0.07, "Mg": 0.0, "Ge": 0.0}, "lowest_empty_state_shares": {"Si": 0.25, "O": 0.67, "Hf": 0.02, "Mg": 0.04, "Ge": 0.02}, "threshold_shift_V": -0.916, "largest_force_left_eV_per_angstrom": 0.105, "dopants": {"Ge": {"effective_coordination_number": 3.99, "oxygen_bond_angstrom": 1.755, "share_of_its_oxygens_on_Si": 0.12, "share_of_its_oxygens_on_Hf": 0.62}, "Mg": {"effective_coordination_number": 4.37, "oxygen_bond_angstrom": 2.006, "share_of_its_oxygens_on_Si": 0.45, "share_of_its_oxygens_on_Hf": 0.55}}, "Si_O_Si_bridges": 44, "oxygens_on_one_Si": 8, "O_O_bonds": 0}, "structure_from_the_learned_potentials": {"cell_angstrom": [10.5, 10.5, 28.0], "elements": "Si O Si O O O O O O Si O O O O Si Si O Si O Si O O O O Si O Si Si O O Si O O Si Si Si O O O Si O Si O O O Si Si Si Si O O O O O O O O O O O Si Si O O Si O O Si O O O O O O O Hf Hf O O Hf O O O Hf O O Hf O Hf O O Hf O Hf O O Hf Hf O O Hf O O Hf O O O O Hf Hf Hf O O O O O Hf O Hf O O O O O O O O Hf Hf O O O Hf Hf Hf O O O O O O Hf Hf O Mg O O O Mg O Ge O Ge Mg O O O O Mg O Mg Mg", "tags": "000101000011010100011110011110011111011001010010000110010001110111100011112121111121212121212111112212112121222211122122222112111221221212221222111111111111111111", "positions_angstrom": [[9.522, 5.212, 6.416], [1.116, 10.161, 7.627], [8.882, 2.516, 6.41], [1.667, 1.312, 14.894], [2.77, 6.05, 5.584], [8.525, 2.929, 12.463], [8.828, 3.955, 5.633], [6.67, 3.954, 8.983], [2.35, 8.626, 5.702], [1.227, 9.735, 6.037], [10.271, 6.524, 12.986], [7.761, 5.859, 12.811], [7.623, 1.512, 6.143], [4.285, 8.432, 9.946], [9.323, 7.994, 6.356], [3.381, 4.488, 9.165], [2.025, 3.406, 5.322], [4.542, 7.228, 8.867], [2.175, 1.933, 7.372], [0.757, 9.817, 10.813], [8.849, 1.499, 10.379], [0.794, 0.756, 9.875], [3.164, 2.747, 12.104], [5.944, 7.46, 8.048], [6.15, 8.318, 6.668], [2.338, 9.744, 11.423], [8.838, 6.948, 12.286], [9.953, 7.959, 9.506], [3.139, 0.307, 9.149], [8.635, 5.38, 7.784], [1.447, 2.0, 5.915], [7.033, 10.134, 10.465], [6.095, 2.138, 10.862], [6.124, 0.584, 11.372], [9.436, 2.838, 11.1], [1.944, 3.638, 11.657], [1.71, 0.561, 5.194], [4.228, 3.141, 9.37], [4.652, 0.03, 11.407], [3.375, 7.465, 6.152], [9.518, 6.581, 5.574], [7.656, 1.936, 13.475], [7.717, 8.217, 6.249], [4.335, 5.771, 9.518], [3.365, 7.484, 7.778], [2.111, 4.739, 6.298], [1.232, 6.1, 13.547], [8.258, 4.146, 8.759], [6.875, 0.624, 7.309], [3.033, 4.495, 7.593], [9.944, 7.774, 7.862], [6.791, 0.696, 12.845], [0.468, 2.884, 11.548], [5.924, 9.937, 6.761], [8.842, 2.826, 8.008], [9.489, 9.495, 9.922], [4.935, 7.755, 5.697], [0.576, 4.932, 6.796], [10.242, 9.147, 5.668], [0.942, 8.302, 10.042], [8.376, 0.114, 9.723], [5.739, 2.698, 9.369], [5.98, 1.523, 8.301], [9.114, 7.076, 10.625], [3.593, 9.846, 10.381], [9.038, 4.121, 10.182], [8.212, 8.194, 13.127], [1.67, 0.915, 8.525], [10.326, 1.927, 6.038], [8.086, 10.448, 8.154], [2.127, 4.347, 10.165], [1.722, 4.828, 12.726], [8.16, 8.842, 18.668], [8.525, 1.059, 19.035], [1.398, 4.776, 22.801], [10.296, 2.292, 18.58], [8.403, 6.221, 21.271], [4.606, 0.978, 14.565], [4.966, 6.485, 19.137], [8.629, 10.172, 17.278], [7.607, 5.232, 15.461], [1.437, 1.079, 19.162], [6.646, 2.386, 20.795], [9.975, 7.424, 18.62], [1.391, 2.333, 22.738], [1.296, 5.792, 15.169], [3.147, 3.629, 22.377], [0.251, 9.464, 14.834], [6.648, 3.636, 22.382], [2.297, 7.318, 13.435], [4.901, 10.027, 22.798], [3.183, 7.434, 18.632], [10.145, 7.628, 20.78], [3.363, 0.195, 18.749], [6.179, 3.87, 17.434], [9.931, 3.834, 14.981], [6.789, 2.238, 18.481], [5.953, 10.22, 15.543], [6.651, 10.356, 20.984], [8.404, 10.033, 22.796], [7.74, 5.223, 17.495], [3.151, 5.1, 20.986], [4.492, 9.02, 19.237], [6.236, 8.071, 18.647], [10.148, 10.355, 20.974], [7.837, 9.33, 15.535], [3.146, 2.378, 20.79], [8.768, 1.18, 14.328], [4.901, 0.97, 21.276], [10.151, 8.882, 22.364], [1.399, 0.967, 21.263], [10.14, 2.382, 20.784], [2.841, 9.243, 15.15], [3.116, 1.011, 16.957], [10.321, 8.937, 17.376], [8.399, 2.34, 22.747], [4.901, 6.218, 21.274], [8.304, 6.314, 19.153], [3.152, 8.881, 22.368], [6.661, 7.634, 20.789], [3.154, 7.627, 20.785], [3.153, 10.352, 20.977], [4.895, 4.779, 22.806], [0.031, 9.895, 12.237], [5.069, 1.246, 19.108], [1.4, 7.585, 22.733], [3.452, 6.856, 16.767], [1.363, 10.021, 16.307], [6.963, 7.107, 14.748], [8.411, 7.59, 22.746], [6.65, 5.106, 20.992], [7.045, 1.076, 16.841], [8.399, 0.974, 21.269], [1.4, 6.213, 21.267], [3.74, 7.431, 14.959], [4.894, 2.336, 22.751], [0.791, 3.614, 17.38], [4.906, 7.586, 22.744], [8.4, 4.784, 22.802], [10.15, 5.1, 20.982], [5.56, 9.382, 17.164], [6.656, 8.883, 22.374], [10.146, 3.63, 22.373], [1.402, 10.027, 22.788], [4.643, 2.642, 13.306], [6.613, 3.026, 14.063], [3.867, 3.399, 15.076], [10.209, 1.03, 16.923], [1.658, 9.327, 13.426], [2.303, 9.151, 17.959], [0.266, 4.792, 16.195], [5.467, 8.517, 14.514], [3.266, 1.807, 15.409], [10.362, 1.959, 15.137], [8.592, 3.491, 18.315], [1.321, 6.642, 19.086], [9.757, 5.951, 17.089], [5.253, 6.034, 14.586], [5.613, 4.276, 15.513], [6.789, 7.019, 16.933], [9.177, 9.74, 13.804], [8.383, 4.419, 13.902]]}, "structure_after_r2SCAN": {"cell_angstrom": [10.5, 10.5, 28.0], "elements": "Si O Si O O O O O O Si O O O O Si Si O Si O Si O O O O Si O Si Si O O Si O O Si Si Si O O O Si O Si O O O Si Si Si Si O O O O O O O O O O O Si Si O O Si O O Si O O O O O O O Hf Hf O O Hf O O O Hf O O Hf O Hf O O Hf O Hf O O Hf Hf O O Hf O O Hf O O O O Hf Hf Hf O O O O O Hf O Hf O O O O O O O O Hf Hf O O O Hf Hf Hf O O O O O O Hf Hf O Mg O O O Mg O Ge O Ge Mg O O O O Mg O Mg Mg", "tags": "000101000011010100011110011110011111011001010010000110010001110111100011112121111121212121212111112212112121222211122122222112111221221212221222111111111111111111", "positions_angstrom": [[9.522, 5.212, 6.416], [1.116, 10.161, 7.627], [8.882, 2.516, 6.41], [1.629, 1.591, 14.672], [2.77, 6.05, 5.584], [8.484, 3.076, 12.378], [8.828, 3.955, 5.633], [6.67, 3.954, 8.983], [2.35, 8.626, 5.702], [1.227, 9.735, 6.037], [10.253, 6.78, 12.878], [7.735, 6.002, 12.628], [7.623, 1.512, 6.143], [4.282, 8.432, 9.942], [9.323, 7.994, 6.356], [3.372, 4.502, 9.159], [2.025, 3.406, 5.322], [4.542, 7.228, 8.867], [2.175, 1.933, 7.372], [0.748, 9.9, 10.776], [8.856, 1.568, 10.361], [0.796, 0.849, 9.857], [3.17, 2.95, 12.047], [5.944, 7.46, 8.048], [6.15, 8.318, 6.668], [2.324, 9.834, 11.387], [8.797, 7.114, 12.196], [9.973, 8.03, 9.482], [3.145, 0.293, 9.118], [8.635, 5.38, 7.784], [1.447, 2.0, 5.915], [7.07, 10.189, 10.503], [6.061, 2.163, 10.859], [6.123, 0.62, 11.4], [9.451, 2.912, 11.078], [1.909, 3.784, 11.619], [1.71, 0.561, 5.194], [4.213, 3.15, 9.35], [4.673, 0.018, 11.392], [3.375, 7.465, 6.152], [9.518, 6.581, 5.574], [7.65, 2.114, 13.433], [7.717, 8.217, 6.249], [4.343, 5.771, 9.51], [3.365, 7.484, 7.778], [2.111, 4.739, 6.298], [1.214, 6.337, 13.407], [8.258, 4.146, 8.759], [6.875, 0.624, 7.309], [3.033, 4.495, 7.593], [9.944, 7.774, 7.862], [6.797, 0.82, 12.865], [0.473, 2.955, 11.554], [5.924, 9.937, 6.761], [8.842, 2.826, 8.008], [9.537, 9.584, 9.868], [4.935, 7.755, 5.697], [0.576, 4.932, 6.796], [10.242, 9.147, 5.668], [0.957, 8.37, 10.024], [8.386, 0.174, 9.724], [5.722, 2.707, 9.36], [5.98, 1.523, 8.301], [9.069, 7.183, 10.536], [3.597, 9.854, 10.37], [9.092, 4.181, 10.136], [8.171, 8.373, 13.02], [1.67, 0.915, 8.525], [10.326, 1.927, 6.038], [8.086, 10.448, 8.154], [2.074, 4.416, 10.093], [1.647, 5.026, 12.607], [8.117, 9.218, 18.458], [8.509, 1.425, 18.836], [1.377, 5.175, 22.608], [10.293, 2.642, 18.402], [8.383, 6.62, 21.077], [4.562, 1.268, 14.372], [4.963, 6.855, 18.945], [8.616, 10.547, 17.098], [7.54, 5.512, 15.335], [1.419, 1.446, 18.971], [6.626, 2.784, 20.602], [9.949, 7.789, 18.446], [1.371, 2.732, 22.545], [1.297, 6.074, 15.027], [3.126, 4.028, 22.184], [0.226, 9.681, 14.747], [6.627, 4.034, 22.188], [2.289, 7.54, 13.256], [4.88, 10.426, 22.604], [3.165, 7.783, 18.449], [10.124, 8.027, 20.586], [3.365, 0.548, 18.565], [6.118, 4.23, 17.328], [9.891, 4.157, 14.843], [6.762, 2.583, 18.3], [5.916, 10.527, 15.37], [6.63, 10.754, 20.791], [8.383, 10.432, 22.602], [7.695, 5.56, 17.363], [3.13, 5.498, 20.792], [4.488, 9.387, 19.1], [6.202, 8.448, 18.476], [10.127, 10.754, 20.78], [7.798, 9.627, 15.389], [3.125, 2.777, 20.596], [8.804, 1.402, 14.253], [4.881, 1.369, 21.082], [10.13, 9.281, 22.17], [1.378, 1.366, 21.069], [10.119, 2.781, 20.59], [2.817, 9.521, 14.996], [3.061, 1.352, 16.765], [10.317, 9.333, 17.277], [8.379, 2.739, 22.554], [4.881, 6.617, 21.081], [8.269, 6.7, 18.966], [3.132, 9.28, 22.174], [6.641, 8.033, 20.595], [3.134, 8.026, 20.592], [3.132, 10.75, 20.784], [4.874, 5.178, 22.612], [-0.002, 10.036, 12.172], [5.054, 1.613, 18.909], [1.38, 7.984, 22.54], [3.45, 7.154, 16.604], [1.342, 10.344, 16.168], [6.907, 7.4, 14.651], [8.39, 7.988, 22.552], [6.63, 5.505, 20.798], [6.99, 1.406, 16.653], [8.378, 1.373, 21.076], [1.38, 6.612, 21.073], [3.709, 7.719, 14.799], [4.873, 2.735, 22.558], [0.786, 3.981, 17.234], [4.886, 7.985, 22.55], [8.38, 5.183, 22.609], [10.129, 5.499, 20.788], [5.437, 9.713, 16.969], [6.636, 9.282, 22.18], [10.126, 4.028, 22.18], [1.381, 10.426, 22.595], [4.687, 2.954, 13.196], [6.616, 3.229, 13.978], [3.85, 3.694, 14.92], [10.217, 1.386, 16.744], [1.615, 9.536, 13.354], [2.321, 9.496, 17.78], [0.221, 5.13, 16.052], [5.432, 8.804, 14.357], [3.219, 2.099, 15.2], [10.37, 2.298, 14.978], [8.572, 3.844, 18.105], [1.295, 7.016, 18.891], [9.713, 6.32, 16.893], [5.208, 6.312, 14.423], [5.526, 4.613, 15.442], [6.752, 7.37, 16.753], [9.138, 9.918, 13.742], [8.284, 4.63, 13.812]]}, "run_times": ["melt and quench of 2 cells with the learned potential PET-MAD, 64 runs (162 atoms): 1,965 to 5,062 s each on 4 vCPUs (AMD EPYC, Intel Xeon).", "r²SCAN relaxation, 128 runs (162 atoms): 95 to 1,274 s each on 16 vCPUs (AMD EPYC, Intel Xeon).", "HSE06 single point, 3 runs (162 atoms): 422 to 584 s each on 16 vCPUs (AMD EPYC)."]}